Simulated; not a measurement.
{"formula": "ThNBr", "space_group": "P4/nmm", "property": "point defect", "of": {"defect": "Tm on Th's site"}, "method": {"name": "r²SCAN+rVV10 supercell at one k-point, searched from several starting structures in PBEsol, relaxed in VASP, given its energies by single points in our DFT code, corrected for its size, and set against HSE06's band edges, with the 4f electrons of Tm held in the core, as many as Tm³⁺ has", "program": "VASP 6.6.1 for the supercells' structures, with our DFT code for their energies, our DFT code for the band edges and the permittivity, and pydefect 0.10.1 for the correction", "known_error": "This sort of defect wasn't checked systematically, but donors' levels deeper than 0.1 eV were 0.4 eV from measured ones on average, and anion vacancies' 0.6 eV; any level at which the 4f shell of Tm gains or loses an electron is missing, and so is any charge that needs one; formation energies were 0.5 eV off for Schottky and Frenkel pairs, nearly all in halides, and a like calculation of neutral oxygen vacancies was 0.8 eV off. All those tests but the oxygen vacancies' had VASP's energies for the supercells, and not our DFT code's. The cells weren't relaxed again in our DFT code, which would usually change the energies only slightly."}, "notes": ["Charges from +3 to −1 were calculated, in a supercell of 48 atoms whose images lie 11.2 Å apart. There, at one mean-value k-point, away from Γ, VASP relaxed 13 defect structures with PBEsol, and then, with r²SCAN+rVV10, the best at each charge that the defect held. A relaxation stops, often at its first step in the second functional, once it is predicted to gain under 4 meV more in the first or 8 meV in the second, and that gain is counted. One that runs out of steps may have up to 50 meV left. The size correction (after Kumagai and Oba) uses a static permittivity of 11 to 25 by axis.", "The competing phases have Tm only as trivalent, so a real phase with another valence could raise the defect's least cost.", "This Tm has no valence electron left to give once the defect's charge is −1, so at +3 the further holes are on the host's atoms. Only the nearest neighbours are listed, so longer bonds may be left out. HSE06 often makes so wide a gap too narrow, by a few tenths of an eV or, in the widest, by over 2 eV, so levels may lie further from one edge or both than is given, and one just inside the true gap may be missed. The edges' error also passes into the formation energies of charged states, and of those with a shallow or localised carrier.", "The remaining notes are on the crystal's structure and ground state.", "The gap in r²SCAN+rVV10 is typically 20 to 30% too narrow, by our tests."], "caution": "Some of these results are doubtful; see the notes after them.", "values": {"host_band_gap_eV": 3.63, "stable_charges": [3, -1], "transition_levels": [{"charges": "+3/-1", "above_valence_band_eV": 0.9, "below_conduction_band_eV": 2.73}], "formation_energy_with_fermi_level_at_valence_band_top_eV": {"+3": -1.2, "+2": -0.12, "+1": 1.51, "-1": 2.39}, "formation_energy_with_fermi_level_in_mid_gap_eV": 0.58, "growth_for_these_energies": {"favours_the_defect": "most", "chemical_potentials_from_elements_at_0_K_eV": {"Tm": -3.42, "Th": -4.08}, "in_equilibrium_with": ["N₂ gas at 1000 K and 1 bar", "solid TmBr₃ (structure by analogy)", "solid TmN from the Materials Project"]}}, "structure": {"origin_choice": 2, "cell": {"a": 4.093, "c": 7.585}, "sites": [["Th", "2c", 0.25, 0.25, 0.1514], ["N", "2a", 0.75, 0.25, 0], ["Br", "2c", 0.25, 0.25, 0.6334]], "relaxed_in": "r²SCAN+rVV10", "starting_structure": "a calculated one from the Materials Project"}, "ground_state": {"method": "r²SCAN+rVV10", "program": "our DFT code", "energy_above_hull_meV_per_atom": 0, "magnetic_order": "none"}, "notes_on_the_results": {"notes": ["Aligned by the mean electrostatic potential, HSE06's valence-band top lies 0.43 eV below r²SCAN+rVV10's, and its conduction-band bottom 0.33 eV above r²SCAN+rVV10's, whose gap is 2.87 eV with the supercell's settings. These values leave out spin–orbit coupling, which hardly changes the ground state's gap. Unless it is said below, a deep level stays put while those edges move, so its depth changes by that edge's shift.", "The formation energies and levels are from single points in our DFT code with r²SCAN+rVV10, at the same k-point, on the structures that VASP relaxed: the perfect cell's and the defect's at charges of +3, +2, +1, 0 and −1, and also as the trapped hole distorts it. The elements' energies are our DFT code's too, as the chemical potentials are. The structures, the spins and the orbitals that decide which states count are VASP's. So are r²SCAN's own gap and band edges above. Our DFT code holds the 4f electrons of Tm in the core too, with an f projector that was set by agreement with VASP.", "The level (+3/−1) takes more than one electron at once (negative U), and there the charge +2 lies 0.18 eV higher, +1 lies 0.92 eV higher and 0 lies 0.51 eV higher with its hole self-trapped (and its self-interaction taken out).", "At a charge of −1, it has 4 N at 2.28 Å and 4 Br at 3.40 Å, where Th had 4 N at 2.35 Å and 4 Br at 3.32 Å. At a charge of +3, it has 4 N at 2.24 to 2.30 Å and 3 Br at 2.92 to 3.15 Å, where Th had 4 N at 2.35 Å and 4 Br at 3.32 Å (of which 1 Br is now 3.61 Å away), and lies 0.4 Å off the site, and 2 N atoms have moved 0.8 Å off their sites, and two N have formed a bond of 1.31 Å.", "The 4f electrons of Tm are held in the core, so any band edge, level or trapping that they would bring is left out. Much of the conduction-band bottom lies on Th, whose 5f levels r²SCAN+rVV10 misplaces, so the defect's levels are less sure than usual.", "These further numbers aren't settled. The distortion that traps the hole costs 0.50 eV, so that its light would peak at 2.74 eV.", "With the Fermi level at the valence-band top, the formation energy is 2.01 eV at a charge of 0. By these runs that charge is never stable.", "Br₂ and N₂ are taken as no richer than at 1000 K and 1 bar, and all else is at 0 K. With the Fermi level less than 0.40 eV above the valence-band top, or less than 1.24 eV below the conduction-band bottom, its energy is below zero, so it would form until it had pushed the Fermi level back.", "The remaining notes are on the crystal's structure and ground state.", "The crystal's strongest bonds, judged by their lengths, formed layers before its relaxation, and now form a three-dimensional network."]}, "run_times": {"this_property": ["Our DFT code, r²SCAN single point, 2 runs (6 atoms): 5 s (64 k-points) and 7 s (294 k-points) on 4 vCPUs (AMD EPYC).", "Our DFT code, r²SCAN single point with band energies, 2 runs (6 atoms, 64 k-points): 6 s (bands at 10 k-points) and 8 s (bands at 67 k-points) on 4 vCPUs (AMD EPYC).", "Our DFT code, HSE06 single point with band energies (6 atoms, 64 k-points, bands at 1 k-point): 24 s on 16 vCPUs (AMD EPYC).", "Our DFT code, r²SCAN single point with band energies (6 atoms, 144 k-points, bands at 4 k-points): 8 s on 4 vCPUs (AMD EPYC).", "Our DFT code, r²SCAN DFPT Γ-point phonons, permittivity and Born charges with their ground state (6 atoms, 64 k-points, further k-points of its own for the field's response): 33 s on 4 vCPUs (AMD EPYC).", "pydefect, finite-size charge corrections, 20 runs: 2 to 3 s each on 4 vCPUs (AMD EPYC), summing to 48 s.", "Our DFT code, r²SCAN+rVV10 single point, 6 runs (48 atoms, 1 k-point): from 10 s to 55 s (both of those: charged cell) on 16 vCPUs (Intel Xeon), summing to 2.3 min.", "Our DFT code, r²SCAN+rVV10 single point (48 atoms, 1 k-point): 28 s on 4 vCPUs (Intel Xeon).", "Our DFT code, r²SCAN+rVV10 single point with band energies, 2 runs (6 atoms, 144 k-points): 6 s (bands at 18 k-points) and 7 s (bands at 4 k-points) on 4 vCPUs (Intel Xeon).", "Its runs, timed or not, include those on the perfect crystal, and any on an element, but not those behind its hull of competing phases."]}}